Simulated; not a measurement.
{"formula": "Rb4Np3PuS8", "space_group": "R-3m", "property": "relaxed structure and formation energy", "method": {"name": "r²SCAN+rVV10", "program": "dft", "known_error": "On compounds of Pa to Cm in our tests, with or without rVV10, it missed over 50 measured formation enthalpies by 0.07 to 0.08 eV per atom and 147 volumes by 2.2% on average."}, "notes": ["A learned potential took the relaxation's first steps, and DFT finished it. No distortion of lower symmetry was looked for, except any that an order of spins or orbitals brings, so the crystal may be unstable against one.", "The values with spin–orbit coupling rest on a further run, with no atom moved and the spins started along c. All the others leave it out. With Pa to Cm we haven't tested the coupling's effect on the formation energy against measurement, and it can differ much between functionals and between programs.", "The hull is built from a list of measured and predicted phases of these elements, in the same method. Most of those were relaxed by a learned potential and then loosely by DFT, which in a few left the potential's cell as it was.", "In our tests the cohesive energies of Th to Cm missed by up to 1 eV per atom.", "The density takes Pu's mass number as 244.", "A label such as Rb1 counts that element's sites, in the structure's order.", "The formation energy is relative to bcc Rb, α-Np, distorted δ-Pu (not its usual form, antiferromagnetic in r²SCAN+rVV10, unlike the real metal) and orthorhombic S₈.", "Our list of phases has no other structure of this formula, so none was compared.", "A partly filled 5f shell has several states in r²SCAN, and a calculation can end in one that is up to 0.1 eV per atom above the lowest, with another gap and another ranking of the magnetic orders.", "The moments on neptunium and plutonium are the spins alone, without the orbital moment, which opposes the spin and is usually as large or larger. The real moments on neptunium and plutonium, and their order, may be quite different, or they may vanish. With five 5f electrons plutonium's real moment is about 1 μB at most, and with six it is zero, so a larger spin here doesn't mean a larger real moment.", "Neptunium and plutonium have no stable isotopes, so this crystal is radioactive.", "With spin–orbit coupling a gap in r²SCAN+rVV10 is usually too narrow, so it needn't be nearer the real one than the gap without.", "r²SCAN+rVV10 can choose the wrong magnetic order, or give one to a crystal that really has none."], "structure": {"cell": {"a": 8.343, "c": 22.773}, "sites": [["Rb", "3a", 0, 0, 0], ["Rb", "9e", 0.5, 0, 0], ["Np", "9d", 0.5, 0, 0.5], ["Pu", "3b", 0, 0, 0.5], ["S", "6c", 0, 0, 0.2326], ["S", "18h", 0.1665, 0.8335, 0.1012]], "relaxed_in": "r²SCAN+rVV10", "before_relaxation": {"source": "a calculated one from the Alexandria database", "space_group": "R-3m", "cell": {"a": 8.245, "c": 22.983}, "sites": [["Rb", "3a", 0, 0, 0], ["Rb", "9e", 0.5, 0, 0], ["Np", "9d", 0.5, 0, 0.5], ["Pu", "3b", 0, 0, 0.5], ["S", "6c", 0, 0, 0.2299], ["S", "18h", 0.165, 0.835, 0.1033]]}}, "values": {"formation_energy_eV_per_atom": -1.936, "energy_above_hull_meV_per_atom": 0, "cohesive_energy_eV_per_atom": 4.84, "band_gap_eV": 0.6, "density_g_per_cm3": 5.64, "volume_Å3_per_atom": 28.6, "magnetic_order": "ferrimagnetic", "kind_of_order_is_decided_in_this_method": true, "net_moment_μB_per_formula_unit": 9.0, "formation_energy_with_spin_orbit_eV_per_atom": -1.894, "band_gap_with_spin_orbit_eV": 0.49, "dimensions_of_bonding": 3, "is_polar": false, "nearest_neighbours_Å": {"Np–S": 2.83, "Pu–S": 2.83, "Rb–S": 3.33}, "neighbours": {"Rb1": "6 S at 3.33 Å [RbS₆ octahedron, angles 77 to 103°]", "Rb2": "6 S at 3.33 Å [RbS₆ octahedron, angles 78 to 102°]", "Np": "6 S (4 at 2.83 and 2 at 2.84 Å) [NpS₆ octahedron, angles 85 to 95°]", "Pu": "6 S at 2.83 Å [PuS₆ octahedron, angles 85 to 95°]", "S1": "3 Np at 2.84 Å and 3 Rb at 3.33 Å", "S2": "2 Np at 2.83 Å, 1 Pu at 2.83 Å and 3 Rb at 3.33 Å"}, "lowest_mixture_of_other_formulas": [{"formula": "RbNpS2", "space_group": "R-3m", "share_of_atoms": 0.5, "formation_energy_eV_per_atom": -1.922, "structure_is_from": "Alexandria"}, {"formula": "Rb2NpPuS4", "space_group": "P2/m", "share_of_atoms": 0.5, "formation_energy_eV_per_atom": -1.945, "structure_is_from": "Alexandria"}], "energy_above_that_mixture_meV_per_atom": -2}, "notes_on_the_results": {"notes": ["Through its 6 S, Np shares edges with 4 Np and 2 Pu. Through its 6 S, Pu shares edges with 6 Np. That count leaves out Rb.", "Whether the band gap is direct is left open, since the calculated cell is nearly 4 copies of a smaller one, whose bands it folds together. r²SCAN puts the filled 5f levels of neptunium and plutonium too high and the empty ones too low, so the real gap may be much wider than r²SCAN's.", "Spin–orbit coupling changes the gap by at most a third, and on average narrows the direct gaps by under a third of the least one, so the bands are taken not to be inverted by it."]}, "run_times": {"relaxation_and_ground_state": ["The learned potential PET-OMat, first guess at the structure, which DFT may not use (16 atoms): 9 s on 4 vCPUs (Intel Xeon).", "r²SCAN+rVV10 single point, 4 runs (16 atoms, spin-polarised): from 78 s (3×3×3 k-mesh, light settings) to 4.0 min (25 k-points) on 4 vCPUs (Intel Xeon), summing to 8.5 min.", "r²SCAN+rVV10 single point, 9 runs (spin-polarised): from 38 s (32 atoms, 16 k-points, light settings) to 10 min (16 atoms, 108 k-points) on 16 vCPUs (Intel Xeon), summing to 25 min.", "r²SCAN+rVV10 relaxation (16 atoms, 108 k-points, spin-polarised, 5 steps): 4.8 min on 16 vCPUs (Intel Xeon).", "r²SCAN+rVV10 single point with band energies, 3 runs (16 atoms, spin-polarised): from 8.9 min (3×3×3 k-mesh, bands at 16 k-points) to 13 min (108 k-points, bands at 114 k-points) on 16 vCPUs (Intel Xeon), summing to 33 min.", "r²SCAN+rVV10+SOC single point with band energies, 2 runs (16 atoms, 3×3×3 k-mesh): 15 min (bands at 16 k-points) and 48 min (with a search for the band edges over many further k-points) on 16 vCPUs.", "Together these used 34 vCPU-hours."]}}